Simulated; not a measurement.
{"formula": "Co3S4", "space_group": "Fd-3m", "property": "relaxed structure and ground state", "method": {"name": "BEEF-vdW", "program": "VASP 6.6.1", "in_general": "The crystal is relaxed with density functional theory in VASP, a plane-wave PAW code, using BEEF-vdW, a nonlocal van der Waals functional that was trained on molecules, solids and surfaces, with spin. DFT starts from a learned potential's guess (PET-MAD or PET-OMat) where that lies near the starting structure, and from the starting structure too where the guess goes far. A few collinear magnetic orders are tried wherever a moment survives, and the relaxation keeps the starting symmetry unless such an order lowers it. All this is at 0 K, for perfectly ordered crystals, without zero-point energy, spin–orbit coupling or a Hubbard U. VASP gives the energies, forces and stresses, and our own optimiser moves the atoms and the cell, with the stress corrected for the finite cutoff.", "caveats": ["The ground state's runs didn't search the filling of the open d or f shell, so a state of lower energy, perhaps with a gap, may have been missed."]}, "structure": {"origin_choice": 2, "cell": {"a": 9.461}, "sites": [["Co", "8a", 0.125, 0.125, 0.125], ["Co", "16d", 0.5, 0.5, 0.5], ["S", "32e", 0.2604, 0.2604, 0.2604]], "relaxed_in": "BEEF-vdW", "starting_structure": "a measured one from the Crystallography Open Database", "before_relaxation": {"space_group": "Fd-3m", "origin_choice": 2, "cell": {"a": 9.401}, "sites": [["Co", "8a", 0.125, 0.125, 0.125], ["Co", "16d", 0.5, 0.5, 0.5], ["S", "32e", 0.26, 0.26, 0.26]]}}, "values": {"volume_Å3_per_atom": 15.12, "density_g_per_cm3": 4.78, "formation_energy_eV_per_atom": -0.385, "band_gap_eV": 0.08, "least_direct_gap_eV": 0.17, "magnetic_order": "antiferromagnetic", "net_spin_moment_μB_per_formula_unit": 0.0, "largest_atomic_spin_moment_μB": 1.5}, "measured": ["Measured at an unlisted temperature: a = 9.401 Å (Lundqvist and Westgren, Zeitschrift für anorganische und allgemeine Chemie, 1938; COD 1011005). Cells that old were often given in kX units, and so may be 0.2% too short. The relaxed volume is 1.9% larger. In the measured cell, the relaxed fractional coordinates put every atom within 0.01 Å of its measured place."], "notes_on_the_results": {"notes": ["Relaxed Co₃S₄: space group Fd-3m, 14 atoms in the primitive cell, 15.12 Å³ per atom, 4.78 g/cm³", "Neighbours: Co1 has 4 S at 2.22 Å [CoS₄ tetrahedron]. Co2 has 6 S at 2.27 Å [CoS₆ octahedron, angles 85 to 95°]. S has 4 Co (1 at 2.22 and 3 at 2.27 Å). The shortest Co–Co distance is 3.35 Å.", "Formation energy: −0.385 eV per atom, from ferromagnetic hcp Co (space group P6_3/mmc) and orthorhombic S₈ (space group Fddd).", "Magnetism: antiferromagnetic, with no net moment. Spins are opposed in all of the Co1–Co1 pairs at 4.10 Å. The spins form alternating (100) layers, 2.4 Å apart. The moments within atomic spheres, whose radii are about 0.4 of each atom's shortest bond and so grow with it, are Co1 ±1.50 μB.", "This is the lowest state found from 23 collinear starts. On the structure relaxed from parallel spins, rougher runs with fewer k-points give the states these energies in meV per magnetic atom, by the share of Co1–Co1 pairs that are opposed: this order (all at 4.06 Å), −44; 3/4 at 4.06 Å (1.0 μB on Co), −21; half at 4.06 Å (0.9 μB on Co), −12.0; parallel (0.7 μB on Co), 0. With each relaxed and with the full k-points, this state lies 86 meV per magnetic atom below parallel spins. The list leaves out further states, from +1.7 up. The atoms that count as magnetic here are 1/3 of the Co.", "Band gap (BEEF-vdW): 0.08 eV, indirect, from L to a point near k = (1, 0.16, 0.14). The least direct gap is 0.17 eV, at W. Here k is in the reciprocal axes of the conventional cell."]}, "run_times": {"this_calculation": ["VASP, BEEF-vdW single point, 27 runs (14 atoms): from 54 s (5×5×5 k-mesh, light settings) to 4.8 min (5×5×5 k-mesh, spin-polarised, light settings) on 16 vCPUs, summing to 78 min.", "VASP, BEEF-vdW single point, 4 runs (28 atoms, 64 k-points, spin-polarised, light settings): 4.4 to 9.3 min each on 32 vCPUs, summing to 28 min.", "The learned potential PET-OMat, finite-difference Hessian to precondition DFT's relaxation, 9 runs (14 atoms): 7 to 12 s each on 4 vCPUs (AMD EPYC), summing to 87 s.", "VASP, BEEF-vdW relaxation, 9 runs (14 atoms): from 2.5 min (5×5×5 k-mesh, 3 steps) to 16 min (5×5×5 k-mesh, spin-polarised, 7 steps) on 16 vCPUs, summing to 76 min.", "VASP, BEEF-vdW single point with band energies (14 atoms, 5×5×5 k-mesh, bands at 94 k-points, spin-polarised): 10 min on 16 vCPUs (AMD EPYC).", "Together these used 59 vCPU-hours."]}}